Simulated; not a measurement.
{"formula": "YAlTeO6", "space_group": "P-31c", "property": "point defect", "of": {"defect": "Sb on Te's site"}, "method": {"name": "HSE06 supercell at one k-point, with the atoms held where r²SCAN left them after a search in PBEsol, and corrected for its size", "program": "VASP 6.6.1, with our DFT code for the band gap and the permittivities, and pydefect 0.10.1 for the correction", "known_error": "Only two deep acceptors' levels were checked, which were 0.06 and 0.13 eV deeper than measured; it binds localised holes less deeply than our study in r²SCAN, by up to 2 eV in the widest gaps."}, "notes": ["Charges from +1 to −1 were calculated, in a supercell of 72 atoms whose images lie 9.8 Å apart. There, at one mean-value k-point, away from Γ, VASP relaxed nine defect structures with PBEsol, and then, with r²SCAN, the best at each charge that the defect held. A relaxation stops, often at its first step in the second functional, once it is predicted to gain under 4 meV more in the first or 8 meV in the second, and that gain is counted. One that runs out of steps may have up to 50 meV left. The size correction (after Kumagai and Oba) uses a static permittivity of 11.0 to 12.0 by axis.", "VASP then ran HSE06 on three of the defect's structures and on the perfect cell, with the atoms held. Those are the states that were stable in r²SCAN or might become so, and the hybrid hasn't tested any other charge. The valence-band top is the perfect cell's highest level, moved by r²SCAN's step from its k-point to the true top, and the gap of 5.6 eV is HSE06's by our DFT code. These values leave out spin–orbit coupling, which hardly changes the ground state's gap.", "No charge more negative than −1 was calculated, so any level at which this Sb takes electrons into its own s shell is missing. Only the nearest neighbours are listed, so longer bonds may be left out.", "The remaining notes are on the crystal's structure and ground state.", "The gap in r²SCAN is typically 20 to 30% too narrow, by our tests."], "caution": "Some of these results are doubtful; see the notes after them.", "structure": {"cell": {"a": 5.017, "c": 9.79}, "sites": [["Y", "2b", 0, 0, 0], ["Al", "2c", "1/3", "2/3", 0.25], ["Te", "2d", "2/3", "1/3", 0.25], ["O", "12i", 0.002, 0.3666, 0.1421]], "relaxed_in": "r²SCAN", "starting_structure": "a calculated one from the Alexandria database"}, "values": {"host_band_gap_eV": 5.64, "stable_charges": [0, -1], "further_charges_may_be_stable": true, "transition_levels": [{"charges": "0/-1", "above_valence_band_eV": 1.0, "below_conduction_band_eV": 4.63}]}, "ground_state": {"method": "r²SCAN", "program": "our DFT code", "energy_above_hull_meV_per_atom": 0, "magnetic_order": "none"}, "notes_on_the_results": {"notes": ["As the Fermi level rises through the gap, the defect's charge goes from 0 to −1. (0/−1) lies 1.00 eV above the valence-band top and 4.63 eV below the conduction-band bottom. No positive state was found to be stable in the gap (but no starting structure put a second hole into the first one's distortion).", "Counting from the valence-band top, the study from r²SCAN's energies, in the same gap, has (0/−1) at 1.57 eV. That study's energy at a charge of 0 isn't plain r²SCAN's, whose self-interaction tends to spread a carrier. The trapped hole's energy is taken from its orbital, as calculated in the same structure without that carrier.", "At a charge of −1, it has 6 O at 1.97 Å, where Te had 6 O at 1.92 Å. At a charge of 0, with one unpaired electron and 76% of the atoms' spin on one O, it has 6 O at 1.94 to 2.09 Å, where Te had 6 O at 1.92 Å.", "With self-interaction taken out, the study in r²SCAN traps a hole 1.57 eV from the valence-band top, at a charge of 0. Methods can differ by half an eV or more on such a carrier, even on one structure.", "HSE06 often makes so wide a gap too narrow, by a few tenths of an eV or, in the widest, by over 2 eV, so levels may lie further from one edge or both than is given, and one just inside the true gap may be missed."]}, "run_times": {"this_property": ["Our DFT code, r²SCAN single point (18 atoms, 48 k-points): 6 s on 4 vCPUs (Intel Xeon 6975P-C).", "Our DFT code, HSE06 single point with band energies (18 atoms, 32 k-points, bands at 1 k-point): 27 s on 16 vCPUs (AMD EPYC).", "Our DFT code, r²SCAN single point with band energies (18 atoms, 108 k-points, bands at 4 k-points): 12 s on 4 vCPUs (Intel Xeon 6975P-C).", "Our DFT code, r²SCAN DFPT Γ-point phonons, permittivity and Born charges with their ground state (18 atoms, 48 k-points, further k-points of its own for the field's response): 51 s on 4 vCPUs (AMD EPYC 9R45).", "pydefect, finite-size charge corrections, 14 runs: 2 to 3 s each on 4 vCPUs, summing to 33 s.", "Its runs, timed or not, include those on the perfect crystal, and the semilocal search for the defect's structures."]}}